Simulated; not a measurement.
{"formula": "CaTeO3", "space_group": "P2_1", "property": "spin–orbit splittings at the band edges", "method": {"name": "r²SCAN with spin–orbit coupling", "program": "dft", "known_error": "In our tests on 11 semiconductors with no atom heavier than tellurium, r²SCAN's split-off energies were typically 5% under the measured ones (in Carrier and Wei, arXiv:cond-mat/0403409), while its gaps are usually too narrow, and its spin splittings have had only one test against measurement (Sakano et al., arXiv:1205.3005)."}, "notes": ["The bands, and so the gap, were made self-consistent with spin–orbit coupling, with no atom moved.", "Coordinates of k are in the reciprocal axes of the conventional cell.", "The remaining notes are on the crystal's structure and ground state.", "A real form can lie above another if it is made at high pressure or temperature. DFT can also misrank two forms, as r²SCAN puts rutile above anatase, and hcp Co above bcc.", "The gap in r²SCAN is typically 20 to 30% too narrow, by our tests."], "caution": "The crystal's structure or ground state is in some doubt; see the notes after the results.", "structure": {"cell": {"a": 8.517, "b": 5.684, "c": 11.34, "beta": 110.09}, "sites": [["Ca", "2a", 0.0021, 0, 0.132], ["Ca", "2a", 0.0216, 0.9279, 0.6171], ["Ca", "2a", 0.297, 0.9829, 0.9474], ["Te", "2a", 0.2542, 0.4926, 0.1704], ["Te", "2a", 0.3069, 0.9059, 0.4728], ["Te", "2a", 0.3304, 0.4217, 0.7529], ["O", "2a", 0.0749, 0.395, 0.217], ["O", "2a", 0.1527, 0.2334, 0.7575], ["O", "2a", 0.1531, 0.726, 0.0513], ["O", "2a", 0.1719, 0.1454, 0.4952], ["O", "2a", 0.1821, 0.6733, 0.5157], ["O", "2a", 0.2061, 0.2572, 0.0474], ["O", "2a", 0.2372, 0.6952, 0.7944], ["O", "2a", 0.2397, 0.8764, 0.2997], ["O", "2a", 0.4701, 0.3127, 0.9104]], "relaxed_in": "r²SCAN", "starting_structure": "a calculated one from the Materials Project"}, "values": {"r²SCAN_gap_without_the_coupling_eV": 3.59, "r²SCAN_gap_with_the_coupling_eV": 3.58, "valence_top_at": "Γ", "conduction_bottom_at": "near k = (0, 0, 0.33)", "valence_spin_splitting_meV": 0, "valence_spin_splitting_coefficient_α_eV_Å": "under 0.05", "conduction_spin_splitting_meV": 4, "conduction_spin_splitting_coefficient_α_eV_Å": "under 0.05"}, "ground_state": {"method": "r²SCAN", "program": "dft", "energy_above_hull_meV_per_atom": 16, "magnetic_order": "none"}, "notes_on_the_results": {"notes": ["Without the coupling, neither edge is a threefold level that lies clear of the other bands, so no split-off energy is given.", "Spins at the valence edge: the band's two branches lie within 1 meV of each other. Near Γ they have no splitting that is linear in k, or one with a coefficient under 0.05 eV Å. The fit gives about 0.010, which is too small to be resolved here.", "Spins at the conduction edge: the band's two branches lie 3.5 meV apart. The edge lies 0.098 Å⁻¹ from the zone-boundary point k = (0, 0, 0.5), where time reversal makes them meet, and 1.9 meV lower than the band there. Near that point they have no splitting that is linear in k, or one with a coefficient under 0.05 eV Å. The fit gives about 0.021, which is too small to be resolved here.", "The remaining notes are on the crystal's structure and ground state.", "The crystal lies 16 meV per atom above another structure of this formula, in space group P4_3."]}, "run_times": {"this_property": ["r²SCAN+SOC single point with band energies (30 atoms, 24 k-points, with a search for the band edges over many further k-points): 3.5 min on 16 vCPUs (AMD EPYC)."]}}